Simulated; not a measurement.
{"formula": "FeRhAs", "space_group": "P2_1/m", "property": "orbital make-up of the electronic states", "method": {"name": "r²SCAN, with Löwdin's projections of the states", "program": "our DFT code", "known_error": "In our tests on 61 crystals, our DFT code and VASP agreed within 0.05 eV on a centre and 1 point on a share nine times in ten, but another choice of orbitals often changes a share by 10 to 60% of itself, and typically moves a centre by 0.1 eV, or by 0.3 for an early metal's d and 0.7 for a metal's p."}, "notes": ["Our DFT code projects the states on free atoms' orbitals, made orthogonal by Löwdin's method, and our own script averages over energy, so counts and shares are approximate.", "A shell's centre is the mean energy of the middle 80% of its filled states, over all its element's atoms, and its marks are the means around their 10% and 90% points. Its count includes its share of the bonds, so a formally empty shell has one too.", "Energies are from the Fermi level, and states are counted down to −12 eV, or −17 for As 4s and As 4p. A shell may have gaps between its marks, so its centre is a mean and needn't be a level. Weight in a distant band can pull a mark far out, and the centre too.", "Densities of states are of both spins, and are converged to about 5%, except beside narrow peaks and in dips. Those at the Fermi level are averaged over about 0.1 eV, so beside a steep edge they take in its tail.", "The rest of the states lies in shells that aren't named, such as most elements' outer s, or in no orbital, as between the atoms. Most metals' empty p shells aren't projected on, so their neighbours' counts and shares take in part of that weight.", "The remaining notes are on the crystal's structure and ground state.", "r²SCAN puts the magnetic metals Cr, Fe and Co too low in energy beside many of their compounds, so one that has been made can seem unstable, most of all where that element is among its competing phases.", "In square sheets of Fe in tetrahedra, r²SCAN gives moments that are too large, and often a gap. Real crystals with such sheets are mostly metals, with smaller moments or, as in FeSe and LiFeAs, no magnetic order.", "r²SCAN can give a metal moments that are too large, or that the real one lacks, and can choose the wrong order."], "caution": "The crystal's structure or ground state is in some doubt; see the notes after the results.", "structure": {"cell": {"a": 3.625, "b": 3.555, "c": 6.409, "beta": 92.28}, "sites": [["Fe", "2e", 0.2228, 0.25, 0.0085], ["Rh", "2e", 0.7591, 0.25, 0.6371], ["As", "2e", 0.7349, 0.25, 0.2644]], "relaxed_in": "r²SCAN", "starting_structure": "a guess, made by putting other elements into another crystal's structure, and relaxing or resizing it with learned potentials"}, "values": {"filled_shells": {"Fe 3d": {"electrons_per_atom": 6.7, "centre_eV": -2.91, "lower_mark_eV": -5.2, "upper_mark_eV": -0.9}, "Rh 4d": {"electrons_per_atom": 8.3, "centre_eV": -2.78, "lower_mark_eV": -5.5, "upper_mark_eV": -1.1}, "As 4s": {"electrons_per_atom": 1.6, "centre_eV": -12.82, "lower_mark_eV": -13.6, "upper_mark_eV": -8.0}, "As 4p": {"electrons_per_atom": 3.6, "centre_eV": -5.34, "lower_mark_eV": -7.2, "upper_mark_eV": -2.0}}, "states_at_the_fermi_level_per_eV_per_atom": 0.25, "mean_states_per_eV_per_atom_in_ranges_from_the_fermi_level": {"−1.5 to 0 eV": 0.81, "−0.3 to 0 eV": 0.38, "0 to 0.3 eV": 0.31, "0 to 1.5 eV": 0.64}, "shares_at_the_fermi_level_percent": {"Fe 3d": 45, "Rh 4d": 31, "As 4p": 18, "As 4s": 3, "the rest": 4}, "states_at_the_fermi_level_per_eV_per_atom_of_its_element": {"Fe 3d": 0.33, "Rh 4d": 0.23, "As 4s": 0.019, "As 4p": 0.13}}, "ground_state": {"method": "r²SCAN", "program": "our DFT code", "energy_above_hull_meV_per_atom": 141, "magnetic_order": "antiferromagnetic"}, "notes_on_the_results": {"notes": ["Within 1.5 eV of the Fermi level the density of states, per eV and atom and averaged over about 0.1 eV, is highest (1.69) at the lower end of that range. Within 1.5 eV of the Fermi level it is lowest (0.23) at +0.05 eV.", "The remaining notes are on the crystal's structure and ground state.", "The crystal's relaxation began in space group P4/nmm with 6 atoms in the primitive cell, and didn't keep that symmetry.", "Learned potentials relaxed some other structures of this formula and put them higher, and DFT didn't calculate them, so one may still be lower.", "Against the structure on which the magnetic orders were first compared, the lowest one's relaxation strains the crystal by up to 2.7% and shifts atoms by up to 0.11 Å."]}, "run_times": {"this_property": ["Our DFT code, r²SCAN single point with density of states (12 atoms, 300 k-points, 1,710-point k-mesh for the density of states, spin-polarised): 83 s on 16 vCPUs (AMD EPYC)."]}}